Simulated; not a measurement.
{"formula": "Ba4GeP4", "space_group": "P-43n", "property": "effective masses", "method": {"name": "r²SCAN+rVV10 without spin–orbit coupling or phonons, as the bare bands' conductivity masses, averaged over each edge's carriers at 300 K", "program": "The DFT code and BoltzTraP2 26.3.1", "known_error": "In our tests against HSE06 with spin–orbit coupling, r²SCAN's mean masses were 8% off for the electrons of 12 semiconductors and 13% off for the holes of nine, which were mostly too light."}, "notes": ["The distance to the next band is the least at one k-point, among the states within 0.1 eV of the edge.", "Coordinates of k are in the reciprocal axes of the conventional cell.", "The remaining notes are on the crystal's structure and ground state.", "The gap in r²SCAN+rVV10 is typically 20 to 30% too narrow, by our tests."], "caution": "Some of these results are doubtful; see the notes after them.", "values": {"electron_mass_mₑ": 2.0, "electron_density_of_states_mass_mₑ": 3.8, "effective_density_of_conduction_states_at_300_K_per_cm3": 1.8e+20, "conduction_bottom_at": "Γ", "distance_to_the_next_conduction_band_eV": 0.0, "hole_mass_mₑ": 1.2, "hole_density_of_states_mass_mₑ": 6.6, "effective_density_of_valence_states_at_300_K_per_cm3": 4.3e+20, "valence_top_at": "near k = (0.17, 0.17, 0)", "distance_to_the_next_valence_band_eV": 0.0}, "structure": {"cell": {"a": 13.096}, "sites": [["Ba", "8e", 0.1451, 0.1451, 0.1451], ["Ba", "24i", 0.0949, 0.3549, 0.8675], ["Ge", "2a", 0, 0, 0], ["Ge", "6c", 0.25, 0.5, 0], ["P", "8e", 0.3956, 0.3956, 0.3956], ["P", "24i", 0.1035, 0.3489, 0.6119]], "relaxed_in": "r²SCAN+rVV10", "starting_structure": "a calculated one from the Materials Project"}, "ground_state": {"method": "r²SCAN+rVV10", "program": "dft", "energy_above_hull_meV_per_atom": 0, "magnetic_order": "none"}, "notes_on_the_results": {"notes": ["HSE06 puts the valence top near k = (0.33, 0, 0), so the holes' masses may differ from these.", "With spin–orbit coupling the valence top is at Γ, so the holes' masses may differ from these."]}, "run_times": {"this_property": ["r²SCAN+rVV10 single point with band energies, 7 runs (72 atoms, 4 k-points): from 20 s (bands at 1 k-point) to 27 min (bands at 320 k-points) on 16 vCPUs (AMD EPYC), summing to 75 min.", "BoltzTraP2, band interpolation and Boltzmann transport (72 atoms, 32 bands, 330 irreducible k-points): 7 s on 4 vCPUs (Intel Xeon).", "Together these used 20 vCPU-hours."]}}